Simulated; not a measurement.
{"formula": "Al5Si", "space_group": "P-62m", "property": "optical response and colour of a metal", "method": {"name": "r²SCAN", "program": "dft", "known_error": "In our tests on 21 metals, its reflectance near 633 nm missed the measured one by 4 percentage points in the median, but by 19 to 28 in copper, TiN and AuAl₂, and in an earlier test by 38 in VN."}, "notes": ["The spectrum is that of independent particles, without local fields or spin–orbit coupling. The free electrons' damping isn't calculated, but taken as 0.1 eV. The transitions between bands are smeared by 0.1 eV, and their lifetimes, which would smooth peaks and dips, are left out.", "A reflectance is a flat surface's at normal incidence, and the colour is that of its mirror reflection in daylight. They and ε are means over polarisations. The film is free-standing and has that mean ε, and the sunlight is AM1.5G. The sphere is far smaller than the wavelength, and a value for a range is a mean over photon energy.", "The lowest plasmon is taken as the first energy at which ε₁ rises through zero with an ε₂ under 2, or under 5 if that zero is sharp. The strongest peak of energy loss can lie far higher. Over 8 eV ε₁ often grazes zero, so the plasmon can be many eV wide, and another zero could have counted. Its energy hasn't been tested against measurement."], "structure": {"cell": {"a": 4.833, "c": 4.624}, "sites": [["Al", "2c", "1/3", "2/3", 0], ["Al", "3g", 0.3303, 0, 0.5], ["Si", "1a", 0, 0, 0]], "relaxed_in": "r²SCAN", "starting_structure": "a calculated one from the Alexandria database"}, "values": {"unscreened_plasma_energy_of_free_electrons_eV": 11.73, "least_unscreened_plasma_energy_over_polarisations_eV": 11.49, "polarisation_of_plasmon_and_onset": "none, as they are those of the mean ε", "lowest_plasmon_eV": 16.67, "interband_onset_eV": null, "reflectance_percent": {"450 nm": 93, "550 nm": 93, "633 nm": 93, "650 nm": 93}, "permittivity_at_633_nm": {"ε1": -66, "ε2": 22}, "interband_ε2": {"0.5 eV": 179, "0.75 eV": 146, "1 eV": 104, "1.25 eV": 60, "1.5 eV": 38, "2 eV": 19, "3 eV": 5.3, "5 eV": 1.3}, "plasmonic_quality_−ε1/ε2_at_633_nm": 3.0, "colour_CIELAB": {"L*": 97, "a*": 0, "b*": 0, "C*": 0}, "sunlight_absorbed_by_an_opaque_piece_percent": 7, "daylight_through_a_10_nm_film_percent": 7, "width_of_hyperbolic_range_eV": 0.0, "absorption_of_a_small_sphere_in_water_um2_per_um3": {"400 to 700 nm": 1.7, "700 to 1350 nm": 0.55}, "mean_interband_ε2_from_800_to_2500_nm": 99}, "ground_state": {"method": "r²SCAN", "program": "dft", "energy_above_hull_meV_per_atom": 131, "magnetic_order": "none"}, "notes_on_the_results": {"notes": ["The free electrons' plasma energy is 11.73 eV (11.5 across c and 12.2 along c). With the transitions between bands, the lowest plasmon lies at 16.67 eV, where the mean ε₁ rises through zero and ε₂, with the free electrons' part, is 0.04.", "The mean ε₂ of the transitions between bands is already over 1 at 0.3 eV, the lowest energy that is looked at, so no onset is given. A clear window, in which it stays under 1 just above the plasmon, is looked for only where the plasmon lies under 5 eV.", "The absorption of a small sphere of it in water has no strong, clear peak between 0.5 and 5 eV, but rises to 18 μm² per μm³ by 5 eV. The sphere's plasmon needs ε₁ near −3.5 and a small ε₂."]}, "run_times": {"this_property": ["r²SCAN single point with independent-particle optics (6 atoms, 810 k-points, 43 bands, k·p interpolation between the k-points): 53 s on 4 vCPUs (AMD EPYC)."]}}